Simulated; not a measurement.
{"material": "amorphous Ge₁₄Sb₁₄Se₇₂", "family": "selector and phase-change alloys", "design": {"base": "Se", "second": "Ge", "second_percent": 14, "third": "Sb", "third_percent": 14, "fourth": null, "fourth_percent": 0}, "nominal_atomic_percent": {"Ge": 14.0, "Sb": 14.0, "Se": 72.0}, "method": "One cell of this glass, which learned potentials quenched from the melt and DFT then relaxed. One cell's values scatter about the glass's. The melts were cooled under a load, which was chosen to bring six trial glasses near their measured densities. So fast a quench leaves more disorder than a real glass has, and the composition may really crystallise or unmix. VASP then calculated the cells in r²SCAN+rVV10 at one k-point, without spin. A cell counts as relaxed if no force is over 0.15 eV/Å. A learned potential proposes how the ions follow a strain or a field, and directions in which it slides are pinned. That can leave one cell's modulus a fifth too high. The moduli are Voigt's averages, an upper bound. Neighbours are counted within 0.4 Å of the sum of their covalent radii but not across four-membered rings, and their means are over the atoms. The mean bond length averages each kind of bond's median. The formation energy is from the elements' crystals and molecules, whose runs had their own cutoff and k-meshes, with no correction. The electrons' responses are plain r²SCAN's. The spectrum is of independent electrons on a finer mesh, with the empty bands raised by HSE06's shift. Tauc's line is fitted where α is 100,000 to 400,000 per cm. The index is at 1550 nm, from that spectrum alone. The index leaves out the defects' absorption, below the Tauc gap or under 0.25 eV in r²SCAN. A nearly gapless cell's index can be a fifth from the others'.", "check_against_measurements": {"summary": "Against measurements on chalcogenide films and glasses, this method's mean error, and its root-mean-square error in a change, were: density 3% low and 4% (32 cases, and 1 with no value); Young's modulus 14% low and 20% (32 cases); index 7% high and 11% (18 cases); dielectric constant κ 4% high and 24% (8 cases, and 2 with no value); Tauc gap 22% low and 29% (27 cases). Over amorphous materials of all sorts, they were 1% high and 2% for 50 bond lengths, and 1% high and 13% for 53 coordination numbers. Between like materials the Tauc gap did no better than predicting no change. There were too few cases to judge dielectric constant κ. No formation energy or thermal conductivity was compared.", "properties": {"density": {"bar": "met", "least_change_taken_as_resolved": "10%"}, "Young's modulus": {"bar": "missed, with an error in a change of 20%, against a bar of 13% and 44% for predicting no change", "least_change_taken_as_resolved": "22%"}, "refractive index": {"bar": "missed, with an error in a change of 11%, against a bar of 3.5% and 22% for predicting no change", "least_change_taken_as_resolved": "13%"}, "mean bond length": {"bar": "missed, with an error in a change of 2.7% among films, against a bar of 2% and 22% for predicting no change", "least_change_taken_as_resolved": "4%"}, "mean coordination number": {"bar": "missed, with an error in a change of 13% (15% among films), against a bar of 10% and 69% for predicting no change", "least_change_taken_as_resolved": "17%"}}, "failed": {"Tauc gap, between like materials": "an error in a change of 29%, against a bar of 9% and 24% for predicting no change"}}, "atoms_in_the_cell": {"Ge": 14, "Sb": 14, "Se": 72}, "density_g_per_cm3": 4.59, "youngs_modulus_gpa": 14.607, "mean_coordination": 2.46, "mean_bond_length_angstrom": 2.468, "formation_energy_ev_per_atom": -0.121, "bulk_modulus_gpa": 12.314, "shear_modulus_gpa": 5.608, "failures": [], "structure_from_the_learned_potential": {"cubic_cell_side_angstrom": 14.56, "positions_angstrom": {"Ge": [[5.458, 0.999, 1.068], [13.302, 2.276, 8.222], [8.313, 14.154, 5.788], [8.883, 10.611, 5.297], [7.902, 9.591, 12.708], [12.522, 6.661, 12.751], [13.695, 11.829, 2.279], [1.34, 3.196, 1.915], [5.689, 2.225, 12.342], [0.653, 0.258, 10.624], [0.9, 10.254, 0.326], [14.183, 12.633, 12.562], [3.31, 8.99, 2.825], [12.602, 7.985, 9.973]], "Sb": [[3.526, 4.002, 5.453], [4.321, 8.563, 11.682], [5.863, 11.518, 8.144], [5.168, 5.293, 10.365], [2.997, 11.06, 5.86], [10.214, 3.175, 7.376], [2.874, 6.77, 7.425], [9.165, 7.634, 3.373], [12.368, 9.252, 6.473], [8.849, 2.609, 10.782], [8.34, 14.114, 13.796], [6.503, 2.319, 6.926], [13.62, 1.285, 4.244], [1.282, 5.258, 13.774]], "Se": [[4.609, 1.445, 3.254], [13.682, 6.001, 10.81], [12.114, 3.263, 0.888], [9.001, 4.633, 9.267], [14.527, 0.953, 6.684], [14.318, 3.719, 3.606], [1.284, 9.232, 4.035], [13.39, 9.665, 1.335], [4.91, 13.305, 0.461], [7.679, 8.535, 5.27], [7.759, 1.437, 0.948], [12.72, 7.619, 4.44], [12.049, 12.625, 13.71], [10.807, 10.223, 4.035], [1.218, 13.06, 4.991], [10.576, 13.684, 5.792], [13.791, 6.616, 0.163], [1.176, 14.379, 12.914], [0.275, 8.588, 7.397], [2.373, 1.109, 2.571], [7.259, 12.257, 4.791], [2.79, 6.344, 9.967], [11.222, 7.467, 8.153], [4.399, 2.743, 10.443], [7.567, 5.419, 3.444], [11.202, 3.467, 11.92], [11.341, 1.88, 13.811], [0.439, 2.838, 14.285], [5.137, 5.445, 6.936], [6.583, 0.064, 11.925], [7.414, 3.878, 12.522], [10.395, 11.697, 10.671], [0.737, 10.501, 12.544], [4.415, 13.088, 6.659], [10.466, 5.401, 12.982], [11.205, 1.296, 8.913], [12.533, 4.38, 7.45], [1.316, 12.294, 1.433], [4.005, 1.728, 6.613], [5.565, 5.84, 2.362], [10.931, 4.228, 4.022], [5.717, 9.874, 13.483], [2.399, 5.29, 1.554], [4.424, 11.722, 10.38], [4.777, 9.374, 7.241], [13.485, 13.193, 10.351], [7.784, 9.103, 1.747], [4.247, 2.435, 14.179], [2.304, 12.026, 9.483], [7.566, 1.561, 4.632], [9.387, 9.455, 0.027], [14.155, 9.668, 9.378], [0.075, 2.527, 10.212], [4.78, 6.219, 12.791], [8.196, 11.68, 11.514], [11.062, 1.899, 4.633], [10.083, 4.168, 1.871], [6.304, 8.417, 9.907], [7.046, 12.419, 0.735], [12.212, 13.453, 1.324], [1.483, 4.613, 6.898], [7.465, 0.13, 7.997], [11.678, 8.759, 12.049], [13.697, 12.074, 4.683], [9.352, 10.439, 7.636], [4.318, 7.118, 3.927], [8.16, 7.779, 11.216], [2.738, 8.729, 0.503], [2.355, 14.327, 9.058], [10.253, 12.529, 8.352], [4.281, 11.007, 3.51], [0.433, 7.078, 4.567]]}}, "structure_relaxed_by_dft": {"cubic_cell_side_angstrom": 14.488, "positions_angstrom": {"Ge": [[5.421, 0.905, 1.052], [13.177, 2.261, 8.211], [8.191, 14.054, 5.747], [8.955, 10.507, 5.304], [7.891, 9.4, 12.482], [12.358, 6.815, 12.85], [13.715, 11.926, 2.407], [1.31, 3.14, 1.749], [5.712, 2.149, 12.303], [0.701, 0.383, 10.644], [0.889, 10.225, 0.42], [14.142, 12.692, 12.59], [3.422, 8.843, 2.705], [12.599, 8.093, 10.034]], "Sb": [[3.294, 3.941, 5.266], [4.214, 8.466, 11.603], [5.856, 11.514, 7.948], [5.17, 5.185, 10.324], [3.214, 11.062, 5.403], [10.052, 3.039, 7.26], [2.796, 6.646, 7.436], [9.122, 7.468, 3.323], [12.422, 9.182, 6.536], [8.805, 2.627, 10.738], [8.403, 14.028, 13.802], [6.198, 2.233, 6.986], [13.499, 1.232, 4.193], [1.234, 5.59, 13.826]], "Se": [[4.491, 1.285, 3.215], [13.615, 6.104, 10.97], [12.033, 3.392, 0.734], [8.661, 4.504, 9.034], [14.484, 1.052, 6.621], [14.259, 3.618, 3.505], [1.431, 9.299, 3.932], [13.264, 9.792, 1.451], [4.922, 13.186, 0.286], [7.734, 8.449, 5.276], [7.713, 1.426, 0.985], [12.908, 7.444, 4.589], [12.073, 12.708, 13.829], [10.855, 10.088, 4.014], [1.142, 12.693, 5.621], [10.478, 13.652, 5.765], [13.546, 6.7, 0.386], [1.243, 14.409, 12.942], [0.414, 8.614, 7.468], [2.292, 1.015, 2.348], [7.312, 12.116, 4.674], [2.71, 6.083, 9.937], [11.255, 7.454, 8.221], [4.419, 2.63, 10.39], [7.566, 5.234, 3.625], [11.126, 3.676, 11.751], [11.323, 1.983, 13.587], [0.5, 3.071, 13.985], [5.023, 5.268, 6.755], [6.69, 0.025, 11.879], [7.362, 3.875, 12.494], [10.491, 11.673, 10.641], [0.778, 10.551, 12.577], [4.413, 13.091, 6.456], [10.289, 5.515, 12.92], [11.115, 1.222, 8.876], [12.33, 4.336, 7.471], [1.463, 12.198, 1.612], [3.672, 1.723, 6.526], [5.531, 5.587, 2.56], [10.865, 4.228, 3.931], [5.714, 9.821, 13.259], [2.353, 5.26, 1.667], [4.544, 11.798, 10.251], [4.275, 9.499, 7.135], [13.442, 13.266, 10.382], [7.67, 8.733, 1.591], [4.185, 2.314, 14.071], [2.368, 12.062, 9.489], [7.341, 1.552, 4.684], [9.323, 8.871, 14.342], [14.192, 9.736, 9.437], [0.057, 2.626, 10.143], [4.771, 6.174, 12.729], [8.292, 11.564, 11.483], [10.974, 1.893, 4.526], [9.972, 4.174, 1.779], [6.077, 8.365, 9.69], [7.035, 12.312, 0.732], [12.481, 13.733, 1.4], [1.2, 4.716, 6.655], [7.247, 14.442, 7.956], [11.602, 8.934, 12.064], [13.612, 11.81, 4.842], [9.39, 10.431, 7.644], [4.342, 7.063, 4.009], [7.996, 7.671, 10.847], [2.684, 8.591, 0.427], [2.351, 14.363, 9.033], [10.289, 12.552, 8.288], [4.592, 10.849, 3.199], [0.711, 7.096, 4.833]]}}, "run_times": ["melt and quench on a learned NEP in LAMMPS, and an anneal on PET-MAD-S 1.6, 6 runs (100 atoms): 978 to 1,119 s each on 4 vCPUs (AMD EPYC).", "r²SCAN+rVV10 relaxation in VASP, 6 runs (100 atoms): 498 to 1,251 s each on 16 vCPUs (AMD EPYC, Intel Xeon).", "r²SCAN response to a field in VASP, 3 runs (100 atoms): 1,765 to 2,193 s each on 16 vCPUs (AMD EPYC, Intel Xeon).", "r²SCAN+rVV10 force constants in VASP, 3 runs (100 atoms): 577 to 832 s each on 16 vCPUs (Intel Xeon).", "r²SCAN+rVV10 elastic constants in VASP, 6 runs (100 atoms): 738 to 1,362 s each on 16 vCPUs (AMD EPYC, Intel Xeon).", "HSE06 levels in VASP, 4 runs (100 atoms): 181 to 377 s each on 16 vCPUs (AMD EPYC).", "r²SCAN optical spectrum in VASP, 4 runs (100 atoms): 554 to 962 s each on 16 vCPUs (AMD EPYC, Intel Xeon).", "r²SCAN response to a field in VASP, with no result: 103 s on 16 vCPUs (Intel Xeon)."]}